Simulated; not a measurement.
{"material": "CuAu(101) on TaN-ended Ta₂N(−12−11) (ε-Fe₂N structure)", "family": "metal films on conducting carbides and nitrides", "design": {"metal": "CuAu(101)", "substrate": "Ta2N(-12-11):TaN"}, "interface": "CuAu(101) on TaN-ended Ta₂N(−12−11) (ε-Fe₂N structure)", "metal_structure": "L1₀", "model": "A clean film on a clean face, at 0 K. It is strained to a common cell with at least six of its atoms to a layer, and never to a smaller one or a multiple of that, even where the two lattices match, so it usually meets the face at many different sites. The work of adhesion is the work to part them, or twice the metal's surface energy if that is less. The contact angle follows from it by the Young–Dupré equation.", "method": "r²SCAN+rVV10 with PAW at 450 eV, in the DFT code. The learned potential PET-MAD searched for the face's reconstruction and the film's placing, and DFT relaxed the lowest that it found, with the ceramic's lower half held and the film's outer layers rigid. There is no dipole correction. Each material's crystal and surface energy, and an insulator's band edges, were calculated once beforehand, and aren't among this design's timed runs.", "check_against_measurements": {"summary": "The work of adhesion was compared with published wetting, mostly read at second hand (Samsonov 1980, Xiao 1996, Nicholas 1998, Frage 2002, and others). Nearly all is of liquid drops, whose works were divided by 0.78, the median ratio of the liquids' measured tensions to the calculated surface energies. Only six pairs on these crystals were scored, too few for a verdict. Changes between Ag, Cu, Co and Ni on TiN were 0.89 J/m² off, against 1.68 for predicting none. The one change of substrate was 2.7 J/m² off, against a single doubtful angle for Co on ZrN, so the least change is supported only for a change of metal. On TiN and TiC, Ag, Cu, Co and Sn came out 0.5 to 1.2 J/m² too high. Pairs that reacted in the laboratory or were disputed were left out, though some are allowed here, such as Co on TiC. The angle was not scored, and the height is unchecked. Those six are all on the rock salt structure. Two that were found later, Cu on Mo₂C and Ag on Ti₂SnC, were missed by 0.1 and 0.2 J/m². The second was calculated to wet fully, so its value is just twice silver's surface energy. The other structures are unchecked, as are films of Sb, Bi and compounds.", "properties": {"work of adhesion": {"bar": "missed, with an error in a change of 1.30 J/m² where at most 0.45 was allowed, on 4 independent changes where 8 were needed", "least_change_taken_as_resolved": "1.5 J/m²"}}}, "warnings": ["This face's ending names its highest atoms, or an ionic crystal's highest cation, which needn't make up its whole outer plane.", "The film is perfectly ordered, and none of its elements is let gather at a face. Its contact angle is only formal."], "work_of_adhesion_J_per_m2": 2.81, "work_to_part_J_per_m2": 3.1, "work_to_part_before_sides_relax_J_per_m2": 3.57, "work_to_part_by_PET_MAD_J_per_m2": 2.7, "given_back_as_sides_relax_J_per_m2": {"film": 0.19, "ceramic": 0.28}, "contact_angle_degrees": 0, "metal_surface_energy_J_per_m2": 1.41, "ceramic_surface_energy_mean_of_both_faces_J_per_m2": 2.78, "first_layer_above_highest_ceramic_atom_angstrom": 2.21, "first_layer_to_nearest_ceramic_atom": {"Au–Ta": {"least_angstrom": 2.66, "mean_angstrom": 2.7, "film_atoms": 4, "film_atoms_near_the_least": 4, "near_means_within_angstrom": 0.35}, "Au–N": {"least_angstrom": 3.17, "mean_angstrom": 3.43, "film_atoms": 4, "film_atoms_near_the_least": 2, "near_means_within_angstrom": 0.35}, "Cu–Ta": {"least_angstrom": 2.6, "mean_angstrom": 2.76, "film_atoms": 4, "film_atoms_near_the_least": 4, "near_means_within_angstrom": 0.35}, "Cu–N": {"least_angstrom": 2.27, "mean_angstrom": 3.0, "film_atoms": 4, "film_atoms_near_the_least": 1, "near_means_within_angstrom": 0.35}}, "in_the_top_angstrom_of_a_cell_of_the_bare_face": "2 N and 6 Ta", "area_angstrom2": 51.1, "film_principal_strains": [0.0078, -0.0188], "angle_as_laid_between_film_shortest_in_plane_bond_and_face_shortest_repeat_degrees": 19.3, "k_mesh": [4, 4, 1], "crystals": ["Ta₂N is indexed in P-31m, with a = 5.279 Å, c = 4.921 Å, as DFT relaxed it. It started from the Materials Project's entry mp-1079438, which PET-MAD relaxed first.", "CuAu is indexed in P4/mmm, with a = 2.845 Å, c = 3.533 Å, as DFT relaxed it. It started from the Crystallography Open Database's entry 9004223, which PET-MAD relaxed first."], "structure_relaxed_by_PET_MAD": {"cell_angstrom": [[-1.424, 7.075, 0.0], [-7.217, 0.0, 0.0], [0.0, 0.0, 28.205]], "elements": ["Ta", "Ta", "Ta", "N", "N", "Ta", "Ta", "Ta", "N", "Ta", "Ta", "Ta", "N", "N", "Ta", "Ta", "Ta", "N", "Ta", "Ta", "Ta", "N", "N", "Ta", "Ta", "Ta", "N", "Ta", "Ta", "Ta", "N", "N", "Ta", "Ta", "Ta", "N", "Cu", "Cu", "Cu", "Cu", "Au", "Au", "Au", "Au", "Cu", "Cu", "Cu", "Cu", "Au", "Au", "Au", "Au", "Cu", "Cu", "Cu", "Cu", "Au", "Au", "Au", "Au", "Cu", "Cu", "Cu", "Cu", "Au", "Au", "Au", "Au"], "positions_angstrom": [[-6.687, 5.469, 13.635], [-1.435, 3.216, 13.622], [-3.416, 0.713, 13.595], [-1.567, 5.271, 13.377], [-5.483, 0.502, 13.471], [-5.776, 2.632, 13.32], [-3.719, 5.102, 13.384], [-0.356, 0.296, 13.203], [-1.883, 1.54, 12.365], [-3.392, 2.766, 11.374], [-1.474, 5.123, 11.263], [-5.325, 0.427, 11.277], [-5.532, 2.567, 11.172], [-3.608, 4.907, 11.208], [-3.786, 7.052, 10.96], [-7.675, 2.32, 10.961], [-5.722, 4.696, 10.991], [-7.203, 5.897, 9.956], [-0.046, 0.038, 8.975], [-5.332, 2.397, 8.974], [-3.403, 4.754, 8.974], [-3.608, 6.893, 8.788], [-7.47, 2.177, 8.788], [-7.63, 4.303, 8.619], [-5.725, 6.631, 8.619], [-2.381, 1.95, 8.574], [-3.9, 3.191, 7.622], [-5.412, 4.431, 6.736], [-3.42, 6.739, 6.606], [-7.279, 2.023, 6.606], [-7.477, 4.166, 6.297], [-5.561, 6.509, 6.298], [-4.422, 1.505, 6.499], [-2.348, 4.039, 6.504], [-7.742, 6.339, 6.347], [-0.527, 0.43, 5.5], [-3.965, 11.592, 15.941], [-6.185, 13.369, 15.838], [-6.749, 8.034, 15.921], [-1.56, 9.67, 15.84], [-2.23, 7.091, 15.962], [-4.208, 9.022, 15.896], [-6.399, 10.771, 15.694], [-8.744, 12.313, 16.244], [-2.83, 13.036, 18.325], [-3.534, 7.713, 18.249], [-5.672, 9.462, 18.141], [-7.733, 11.148, 18.293], [-5.309, 12.1, 18.174], [-6.024, 6.794, 18.214], [-8.191, 8.547, 18.199], [-3.112, 10.339, 18.203], [-4.526, 10.836, 20.489], [-6.686, 12.605, 20.489], [-7.422, 7.299, 20.489], [-2.366, 9.067, 20.489], [-4.158, 13.489, 20.489], [-4.894, 8.183, 20.489], [-7.054, 9.952, 20.489], [-1.998, 11.72, 20.489], [-3.386, 12.228, 22.705], [-4.122, 6.922, 22.705], [-6.283, 8.69, 22.705], [-8.443, 10.459, 22.705], [-5.915, 11.343, 22.705], [-8.075, 13.112, 22.705], [-1.594, 7.806, 22.705], [-3.754, 9.575, 22.705]]}, "structure_relaxed_by_DFT": {"cell_angstrom": [[-1.424, 7.075, 0.0], [-7.217, 0.0, 0.0], [0.0, 0.0, 28.205]], "elements": ["Ta", "Ta", "Ta", "N", "N", "Ta", "Ta", "Ta", "N", "Ta", "Ta", "Ta", "N", "N", "Ta", "Ta", "Ta", "N", "Ta", "Ta", "Ta", "N", "N", "Ta", "Ta", "Ta", "N", "Ta", "Ta", "Ta", "N", "N", "Ta", "Ta", "Ta", "N", "Cu", "Cu", "Cu", "Cu", "Au", "Au", "Au", "Au", "Cu", "Cu", "Cu", "Cu", "Au", "Au", "Au", "Au", "Cu", "Cu", "Cu", "Cu", "Au", "Au", "Au", "Au", "Cu", "Cu", "Cu", "Cu", "Au", "Au", "Au", "Au"], "positions_angstrom": [[-6.694, 5.485, 13.612], [-1.414, 3.243, 13.582], [-3.423, 0.701, 13.551], [-1.604, 5.286, 13.352], [-5.501, 0.534, 13.489], [-5.799, 2.644, 13.256], [-3.742, 5.113, 13.33], [-0.36, 0.305, 13.176], [-1.9, 1.56, 12.378], [-3.402, 2.778, 11.34], [-1.472, 5.135, 11.242], [-5.348, 0.421, 11.258], [-5.533, 2.572, 11.153], [-3.619, 4.905, 11.184], [-3.812, 7.059, 10.944], [-7.697, 2.349, 10.942], [-5.729, 4.695, 10.942], [-7.2, 5.895, 9.947], [-0.046, 0.038, 8.975], [-5.332, 2.397, 8.974], [-3.403, 4.754, 8.974], [-3.608, 6.893, 8.788], [-7.47, 2.177, 8.788], [-7.63, 4.303, 8.619], [-5.725, 6.631, 8.619], [-2.381, 1.95, 8.574], [-3.9, 3.191, 7.622], [-5.412, 4.431, 6.736], [-3.42, 6.739, 6.606], [-7.279, 2.023, 6.606], [-7.477, 4.166, 6.297], [-5.561, 6.509, 6.298], [-4.422, 1.505, 6.499], [-2.348, 4.039, 6.504], [-7.742, 6.339, 6.347], [-0.527, 0.43, 5.5], [-4.024, 11.539, 15.851], [-6.224, 13.306, 15.737], [-6.801, 7.924, 15.736], [-1.578, 9.587, 15.733], [-2.273, 7.032, 15.908], [-4.23, 8.991, 15.84], [-6.44, 10.716, 15.623], [-8.805, 12.24, 16.173], [-2.81, 13.084, 18.237], [-3.528, 7.766, 18.165], [-5.655, 9.489, 18.06], [-7.694, 11.177, 18.194], [-5.292, 12.143, 18.068], [-6.024, 6.812, 18.075], [-8.177, 8.575, 18.073], [-3.092, 10.382, 18.091], [-4.551, 10.826, 20.346], [-6.711, 12.594, 20.346], [-7.447, 7.288, 20.346], [-2.391, 9.057, 20.346], [-4.183, 13.479, 20.346], [-4.919, 8.173, 20.346], [-7.079, 9.941, 20.346], [-2.023, 11.71, 20.346], [-3.412, 12.217, 22.562], [-4.147, 6.911, 22.562], [-6.308, 8.68, 22.562], [-8.468, 10.449, 22.562], [-5.94, 11.333, 22.562], [-8.1, 13.102, 22.562], [-1.619, 7.796, 22.562], [-3.78, 9.564, 22.562]]}, "work_of_adhesion_is_capped": "The calculated work to part is larger than the metal's own work of cohesion, so the work of adhesion is the latter. The work to part is the interface's, and a margin of under about 0.1 J/m² doesn't settle which would break first.", "run_times": ["search of a film's placings with PET-MAD (68 atoms): 54 s on 16 vCPUs (Intel Xeon).", "r²SCAN+rVV10 relaxation of a slab, 5 runs (32 to 68 atoms): 54 to 209 s each on 16 vCPUs (AMD EPYC, Intel Xeon)."]}